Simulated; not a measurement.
{"formula": "Cu(BF4)2", "space_group": "C2/m", "property": "band gap", "method": {"name": "HSE06, without phonons or spin–orbit coupling", "program": "dft", "known_error": "In our tests on 44 magnetic insulators of 3d metals, HSE06 missed the measured gap, mostly an edge of absorption, by 0.7 eV on average, and was usually too wide."}, "notes": ["Whether the gap is direct is judged in the zone of the magnetic cell, which is twice as large as the crystal's primitive cell and folds its bands.", "Excitations within a partly filled d shell can absorb light far below this gap.", "The remaining notes are on the crystal's structure and ground state.", "r²SCAN+rVV10 can choose the wrong magnetic order, or give one to a crystal that really has none."], "values": {"band_gap_eV": 4.63, "gap_type": "indirect, but nearly direct", "least_direct_gap_eV": 4.65, "sizes_of_the_largest_moments_within_atomic_spheres_μB": {"Cu": 0.84}}, "structure": {"cell": {"a": 9.411, "b": 5.893, "c": 4.588, "beta": 103.92}, "sites": [["Cu", "2a", 0, 0, 0], ["B", "4i", 0.1964, 0, 0.6625], ["F", "4i", 0.1615, 0, 0.3334], ["F", "4i", 0.3427, 0, 0.7598], ["F", "8j", 0.1263, 0.1887, 0.7555]], "relaxed_in": "r²SCAN+rVV10", "starting_structure": "a calculated one from the Alexandria database"}, "ground_state": {"method": "r²SCAN+rVV10", "program": "dft", "energy_above_hull_meV_per_atom": 38, "band_gap_eV": 1.34, "magnetic_order": "antiferromagnetic"}, "run_times": {"this_property": ["HSE06 single point with band energies (22 atoms, 36 k-points, bands at 2 k-points, spin-polarised): 2.8 min on 16 vCPUs (AMD EPYC)."]}}